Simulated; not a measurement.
{"series": "Guests making the same hops into vacancies of amorphous NbN, in which only the guest changes", "guest": "P", "host": "amorphous NbN", "what": "One P atom on a site of Nb, hopping into a vacancy of that site's element beside it. A real glass needn't diffuse by vacancies, which can close up, above all when it's warm.", "method": "Plane-wave PAW DFT in our DFT code, in neutral cells at the host's own lattice, with a Gaussian smearing of 0.1 eV and no vibrational terms. r²SCAN relaxed the atoms to about 0.025 eV/Å, and ran climbing-image elastic bands to 0.06, at the one k-point (¼, ¼, ¼) and without the program's default test that a top has only one unstable direction. Its energies are single points with a search for lower electronic states, on a shifted 2×2×2 mesh, with a smooth cutoff centred on 510 eV, and are extrapolated to no smearing. PBEsol and RPBE have the same structures, scaled to the host's volume in that functional, with no relaxation or search of their own, so a very low barrier can come out negative. They start from r²SCAN's state, or for a foreign guest from V to Ni afresh, with a moment on it.", "search": "The learned potential PET-MAD-S 1.6 tried 24 random vacancies, each with up to three of its nearest like atoms. 23 stayed open at both ends of a hop with a barrier, and each took its easiest such hop. r²SCAN ran 12 of them for the host's own atom, and these are among those that it confirmed. So they aren't a fair sample of all its sites, and probably favour that atom over a guest. A guest starts from that atom's band. The potential also relaxed three bowed paths for it, and r²SCAN ran the lowest that went another way, if that was about as low. Other neighbours' hops, and the vacancy's way back round the guest, weren't tried.", "definitions": "The substitution energy is that of exchanging a host atom for the guest, with both elements as reservoirs. It and the binding count from any lower state to which the host relaxed once its atom was put back (host_settled_by_eV). A vacancy's formation energy is against its own element too. The binding is positive where the guest makes the vacancy cheaper to form. The barrier is the path's top over its start. The activation over the host's own atom is the guest's barrier, less that atom's on the same hop and less the binding. An element's reference is its crystal, relaxed in each functional: black P, which swells by over 30% in RPBE; body-centred cubic Nb. A rate is (kT/h) exp(−barrier/kT), with that prefactor assumed, for a guest that is already at the start. It ignores the hop back, and so is no rate of diffusion. Neighbours lie within 0.45 Å of the sum of the two covalent radii. Charges and volumes are Bader's, and are null where the program warned of unstable basins at or beside the guest, and for Be, whose charges proved erratic. Moments are Hirshfeld's, and in a host that is otherwise no magnet a small one on the cell alone may be an artefact. atoms_near lists those within 3.6 Å of the guest, by their x, y and z from it in Å. band is at the one k-point, and gives each image's distance of the guest from its start in Å, and its energy in eV. Of the other bands, an unfinished one was usually stopped as too high, so its top is no saddle, and one to no well ends under 0.05 eV below its top. band's_warnings are the program's own codes. estimated_change_at_a_relaxed_volume_eV comes from the pressures and the bulk modulus, and isn't included in any value.", "lab_check": "This sort of host hasn't been checked. In metallic glasses, changes between guests in the main method's mean activation over the host's own atom missed those in measured activation energies of diffusion by 105% of their size.", "known_errors": "Sites differ, and one guest's barriers in one host scatter by a median 60% of their mean. A missed path leaves a barrier too high. Twice as many bowed paths from another seed moved 48 barriers by a mean of 0.000 eV (0.0% of their mean size). Going from the one k-point to the mesh moved 1309 barriers of voids and vacancies by a mean of 0.05 eV (5% of their mean size), and a 3×3×3 mesh then moved 16 voids' barriers by a mean of 0.02 eV (1% of their mean size). VASP's r²SCAN, on the same structures, differed from 23 barriers by a mean of 0.005 eV (0.5% of their mean size). The test of a top's order left 13 voids' barriers unchanged, 12 of them in metallic glasses. Three more, in trial cells of nitrides, gave no comparison, as the repeat found a lower start. No larger cell was tried.", "the_host": {"cells": "3 periodic cells with no surface, chosen from four or five for a low energy and no strong Bragg peak, though so small a cell can be partly ordered or demixed. Learned potentials quenched them from the melt (NEP89, under 1 GPa, at about 100 K/ps; PET-MAD-S 1.6 at about 200 K/ps), with springs to keep hot anions from pairing. The learned PET-MAD-S 1.6 annealed each briefly and kept whichever of 500 or more local disturbances, swaps of unlike atoms among them, lowered it, and r²SCAN relaxed it to about zero stress. Such a glass can still settle further, and a deposited film can be more porous, less pure or crystalline.", "atoms_in_a_cell": {"N": 56, "Nb": 56}, "in_r²SCAN_without_spin": {"density_g_cm3": 7.47, "one_cell's_rough_bulk_modulus_GPa": 240, "states_at_the_Fermi_level_per_eV_and_atom": 0.36, "mean_Bader_charges_e": {"N": -1.64, "Nb": 1.64}}}, "over_the_hops": {"on_Nb_sites": {"substitution_energy_eV": {"count": 4, "mean": {"r²SCAN": 2.74, "PBEsol": 2.87, "RPBE": 2.63}, "r²SCAN's_range": [1.97, 3.56], "r²SCAN's_standard_error": 0.33, "methods'_agreement_beyond_0.05_eV": {"on_each_member's_sign": {"agree": 4, "disagree": 0}, "on_each_pair's_order": {"agree": 6, "disagree": 0}}}, "binding_to_the_vacancy_eV": {"count": 2, "mean": {"PBEsol": -0.15, "RPBE": -0.03}, "r²SCAN's_range": [-0.64, 0.47], "r²SCAN's_standard_error": 0.56, "methods'_agreement_beyond_0.05_eV": {"on_each_member's_sign": {"agree": 2, "disagree": 0}, "on_each_pair's_order": {"agree": 1, "disagree": 0}}}, "barrier_eV": {"count": 4, "mean": {"r²SCAN": 1.01, "PBEsol": 0.74, "RPBE": 0.86}, "r²SCAN's_range": [0.21, 1.34], "r²SCAN's_standard_error": 0.27, "methods'_agreement_beyond_0.05_eV": {"on_each_member's_sign": {"agree": 4, "disagree": 0}, "on_each_pair's_order": {"agree": 3, "disagree": 0, "too_close_to_tell": 3}}}, "activation_over_the_host's_own_atom_eV": {"count": 2, "mean": {"PBEsol": -0.63, "RPBE": -0.45}, "r²SCAN's_range": [-0.6], "r²SCAN's_standard_error": 0.34, "methods'_agreement_beyond_0.05_eV": {"on_each_member's_sign": {"agree": 1, "disagree": 1}, "on_each_pair's_order": {"agree": 1, "disagree": 0}}}}}, "hops": [{"hop": 1, "cell": 1, "between_sites_of": "Nb", "no_binding": "The guest's places with and without the vacancy are 1.6 Å apart, so the difference between two sites might count as binding.", "doubts": ["At the start, the guest lies over 1 Å from its place in the hop of the host's own atom."], "barrier_eV": {"r²SCAN": 1.34, "PBEsol": 0.81, "RPBE": 1.1}, "end_over_start_eV": {"r²SCAN": 0.9, "PBEsol": 0.5, "RPBE": 0.65}, "substitution_energy_eV": {"r²SCAN": 3.56, "PBEsol": 3.57, "RPBE": 3.44}, "barrier_of_the_host's_own_atom_eV": {"r²SCAN": 2.01, "PBEsol": 2.09, "RPBE": 2.08}, "vacancy's_formation_energy_with_no_guest_eV": {"r²SCAN": 2.14, "PBEsol": 2.45, "RPBE": 1.7}, "log10_of_the_hop's_rate_per_s": {"100 °C": {"r²SCAN": -5.1, "PBEsol": 1.9, "RPBE": -2.0, "spread": 7.0}, "400 °C": {"r²SCAN": 3.1, "PBEsol": 7.1, "RPBE": 4.9, "spread": 4.0}}, "in_r²SCAN": {"with_no_vacancy": {"distance_from_the_site_Å": 0.5, "neighbours": {"N": {"count": 2, "shortest_Å": 1.7, "mean_Å": 1.72}, "Nb": {"count": 7, "shortest_Å": 2.73, "mean_Å": 2.89}}, "charge_e": 1.15, "volume_Å³": 11.3, "moment_μB": 0.0}, "at_the_start": {"neighbours": {"N": {"count": 1, "shortest_Å": 1.68, "mean_Å": 1.68}, "Nb": {"count": 3, "shortest_Å": 2.49, "mean_Å": 2.58}}, "charge_e": 0.25, "volume_Å³": 16.6, "moment_μB": 0.0, "atoms_near": "N -0.15 1.31 1.04; Nb 1.43 -2.00 -0.39; N -0.64 -2.07 -1.24; Nb -1.36 -2.10 0.66; Nb -0.02 -0.57 -2.60; N -2.18 -0.49 1.58; N 2.96 -0.63 -0.61; N 0.39 -2.95 1.21; N 1.47 0.78 -2.76; N 1.37 -0.08 2.99; Nb -0.25 3.29 0.17; Nb 2.89 -0.41 1.56; N -1.69 2.59 -1.20; Nb -1.86 1.33 2.41; N -2.06 0.17 -2.62; N 1.28 2.87 -1.16; Nb 1.37 2.05 2.47; N 2.94 1.58 1.03"}, "at_the_top": {"neighbours": {"N": {"count": 2, "shortest_Å": 1.93, "mean_Å": 1.95}, "Nb": {"count": 4, "shortest_Å": 2.5, "mean_Å": 2.76}}, "charge_e": 0.48, "volume_Å³": 15.0, "moment_μB": 0.0, "atoms_near": "N 1.01 0.22 -1.63; N -0.48 0.82 1.73; Nb -0.71 1.55 -1.83; N 0.87 2.41 -0.27; Nb 0.87 -2.42 0.36; N -1.08 -2.39 -0.46; N 2.51 -1.22 0.28; Nb -0.52 -1.19 -2.54; N -2.18 2.02 -0.33; Nb -0.72 2.82 1.04; N 2.48 0.99 1.85; N -2.54 -0.50 -2.02; N -2.53 -1.22 2.19; Nb 2.26 1.94 -1.96"}, "moving_most_across_the_top": "the guest", "at_the_end": {"neighbours": {"N": {"count": 2, "shortest_Å": 1.71, "mean_Å": 1.71}, "Nb": {"count": 5, "shortest_Å": 2.57, "mean_Å": 2.91}}, "charge_e": 1.25, "volume_Å³": 13.1, "moment_μB": 0.0}, "jump_Å": 1.85, "neighbours_left_behind": 2, "other_atoms_that_moved_over_1_Å": [], "band": [[0.0, 0.0], [0.1, 0.3], [0.1, 0.6], [0.1, 0.61], [0.1, 0.6], [0.3, 0.64], [0.7, 0.79], [1.1, 1.29], [1.5, 0.8], [1.7, 1.2], [1.9, 0.91]], "band's_warnings": ["neb_end_point"], "other_bands'_tops_eV": ["2.10"], "moved_with_spin": false, "rise_in_the_cell's_pressure_from_start_to_top_GPa": -0.86, "estimated_change_at_a_relaxed_volume_eV": {"barrier": -0.02}}}, {"hop": 2, "cell": 1, "between_sites_of": "Nb", "barrier_eV": {"r²SCAN": 1.31, "PBEsol": 1.08, "RPBE": 1.11}, "end_over_start_eV": {"r²SCAN": 0.85, "PBEsol": 0.76, "RPBE": 0.74}, "substitution_energy_eV": {"PBEsol": 2.95, "RPBE": 2.89}, "binding_to_the_vacancy_eV": {"r²SCAN": 0.47, "PBEsol": 0.44, "RPBE": 0.46}, "activation_over_the_host's_own_atom_eV": {"r²SCAN": 0.08, "RPBE": -0.25}, "barrier_of_the_host's_own_atom_eV": {"r²SCAN": 0.76, "PBEsol": 0.9, "RPBE": 0.91}, "vacancy's_formation_energy_with_no_guest_eV": {"r²SCAN": 1.62, "PBEsol": 2.1, "RPBE": 1.29}, "log10_of_the_hop's_rate_per_s": {"100 °C": {"r²SCAN": -4.8, "PBEsol": -1.8, "RPBE": -2.1, "spread": 3.0}, "400 °C": {"r²SCAN": 3.3, "PBEsol": 5.0, "RPBE": 4.8, "spread": 1.7}}, "in_r²SCAN": {"with_no_vacancy": {"distance_from_the_site_Å": 0.3, "neighbours": {"N": {"count": 3, "shortest_Å": 1.71, "mean_Å": 1.74}, "Nb": {"count": 7, "shortest_Å": 2.59, "mean_Å": 2.94}}, "charge_e": 1.94, "volume_Å³": 8.5, "moment_μB": 0.0}, "at_the_start": {"neighbours": {"N": {"count": 3, "shortest_Å": 1.69, "mean_Å": 1.71}, "Nb": {"count": 4, "shortest_Å": 2.67, "mean_Å": 2.88}}, "charge_e": 2.15, "volume_Å³": 8.2, "moment_μB": 0.0, "atoms_near": "N -0.84 -0.17 -1.45; N -1.22 -0.26 1.17; N 0.75 1.55 -0.15; Nb 2.11 -1.64 -0.06; N 2.00 -0.35 -1.77; N 2.64 0.14 1.11; Nb 0.70 1.56 -2.33; Nb -2.43 -1.62 -0.48; Nb 0.30 -2.00 -2.22; N 0.92 -2.51 1.64; Nb -0.94 1.28 2.76; N -1.27 2.66 1.20; Nb 1.56 -0.77 2.67; Nb 1.85 2.03 1.82; Nb 3.10 1.18 -0.64; Nb -1.07 -1.84 2.75"}, "at_the_top": {"neighbours": {"N": {"count": 2, "shortest_Å": 1.68, "mean_Å": 1.68}, "Nb": {"count": 4, "shortest_Å": 2.89, "mean_Å": 3.01}}, "charge_e": 1.79, "volume_Å³": 10.8, "moment_μB": 0.0, "atoms_near": "N 0.17 -1.09 -1.26; N -0.02 -0.85 1.45; N 2.09 1.17 -0.14; N -0.02 1.97 1.44; N -2.57 -0.75 -0.25; Nb -1.35 -2.51 -0.48; Nb 1.93 0.77 -2.16; Nb -2.31 -0.80 1.81; Nb 0.16 0.72 3.02; N 0.39 2.22 -2.14; Nb -2.13 1.99 1.35; Nb 0.99 3.11 -0.35; N -2.43 2.28 -0.53; Nb -0.55 -0.90 -3.25"}, "moving_most_across_the_top": "N, 2.4 Å from the guest", "at_the_end": {"neighbours": {"N": {"count": 3, "shortest_Å": 1.69, "mean_Å": 1.72}, "Nb": {"count": 4, "shortest_Å": 2.58, "mean_Å": 2.75}}, "charge_e": 2.08, "volume_Å³": 8.7, "moment_μB": 0.0}, "jump_Å": 2.02, "neighbours_left_behind": 4, "other_atoms_that_moved_over_1_Å": [], "band": [[0.0, 0.0], [0.2, 0.33], [0.3, 0.31], [0.9, 0.75], [1.1, 0.3], [1.3, 0.69], [1.4, 1.42], [1.5, 1.25], [2.0, 1.01], [2.0, 0.96]], "moved_with_spin": false, "rise_in_the_cell's_pressure_from_start_to_top_GPa": 0.29, "estimated_change_at_a_relaxed_volume_eV": {"barrier": 0.01}}}, {"hop": 3, "cell": 2, "between_sites_of": "Nb", "barrier_eV": {"r²SCAN": 1.19, "PBEsol": 0.84, "RPBE": 1.12}, "end_over_start_eV": {"PBEsol": 0.73, "RPBE": 1.0}, "substitution_energy_eV": {"r²SCAN": 2.53, "PBEsol": 2.65, "RPBE": 2.29}, "binding_to_the_vacancy_eV": {"r²SCAN": -0.64, "PBEsol": -0.74, "RPBE": -0.51}, "activation_over_the_host's_own_atom_eV": {"r²SCAN": -0.6, "PBEsol": -1.0, "RPBE": -0.64}, "barrier_of_the_host's_own_atom_eV": {"r²SCAN": 2.43, "PBEsol": 2.58, "RPBE": 2.27}, "vacancy's_formation_energy_with_no_guest_eV": {"r²SCAN": 0.37, "PBEsol": 0.47, "RPBE": -0.12}, "log10_of_the_hop's_rate_per_s": {"100 °C": {"r²SCAN": -3.1, "PBEsol": 1.5, "RPBE": -2.2, "spread": 4.6}, "400 °C": {"r²SCAN": 4.3, "PBEsol": 6.8, "RPBE": 4.8, "spread": 2.5}}, "in_r²SCAN": {"with_no_vacancy": {"distance_from_the_site_Å": 0.9, "neighbours": {"N": {"count": 1, "shortest_Å": 1.75, "mean_Å": 1.75}, "Nb": {"count": 4, "shortest_Å": 2.46, "mean_Å": 2.56}}, "charge_e": 0.18, "volume_Å³": 15.5, "moment_μB": 0.0}, "at_the_start": {"neighbours": {"N": {"count": 1, "shortest_Å": 1.72, "mean_Å": 1.72}, "Nb": {"count": 5, "shortest_Å": 2.51, "mean_Å": 2.87}}, "charge_e": 0.24, "volume_Å³": 18.4, "moment_μB": 0.0, "atoms_near": "N 1.37 1.04 -0.12; Nb 0.68 0.83 -2.26; N -2.19 -1.38 -0.18; Nb -2.07 -0.14 -1.91; Nb -2.71 0.40 0.84; N 0.54 -2.80 0.49; N -1.55 0.88 2.29; Nb 2.98 -0.38 -0.43; Nb -0.92 -2.84 -0.80; N 1.40 -0.12 2.78; N -2.56 1.62 -0.96; Nb 2.43 1.39 1.82; N 2.21 -0.72 -2.40; N -0.50 -0.84 -3.23; N 0.45 3.02 -1.83"}, "at_the_top": {"neighbours": {"N": {"count": 3, "shortest_Å": 1.73, "mean_Å": 1.81}, "Nb": {"count": 4, "shortest_Å": 2.64, "mean_Å": 2.95}}, "charge_e": 1.66, "volume_Å³": 12.0, "moment_μB": 0.0, "atoms_near": "N 0.47 0.92 -1.38; N -1.72 -0.29 -0.60; N 1.59 -0.97 -0.09; Nb 0.88 -1.14 -2.21; N -1.49 -1.11 2.22; Nb 2.69 0.64 -1.16; Nb -1.40 0.90 -2.54; N -1.75 1.92 1.59; N 1.19 0.97 2.66; Nb 2.48 -0.47 1.80; Nb -2.96 1.22 0.10; Nb -1.85 -2.03 -1.82; Nb -2.89 -1.54 0.87; N 0.80 3.28 0.48; N -2.08 2.55 -1.29"}, "moving_most_across_the_top": "N, 1.8 Å from the guest", "at_the_end": {"neighbours": {"N": {"count": 3, "shortest_Å": 1.75, "mean_Å": 1.77}, "Nb": {"count": 4, "shortest_Å": 2.8, "mean_Å": 2.97}}, "charge_e": 1.95, "volume_Å³": 10.6, "moment_μB": 0.0}, "jump_Å": 2.12, "neighbours_left_behind": 4, "other_atoms_that_moved_over_1_Å": [], "band": [[0.0, 0.0], [0.4, 0.29], [1.3, 0.32], [1.6, 0.62], [1.6, 0.41], [1.9], [2.1, 0.96]], "other_bands'_tops_eV": ["1.55"], "moved_with_spin": false, "rise_in_the_cell's_pressure_from_start_to_top_GPa": -1.33, "estimated_change_at_a_relaxed_volume_eV": {"barrier": 0.05}}}, {"hop": 4, "cell": 3, "between_sites_of": "Nb", "no_binding": "The guest's places with and without the vacancy are 1.3 Å apart, so the difference between two sites might count as binding.", "doubts": ["At the start, the guest lies over 1 Å from its place in the hop of the host's own atom.", "Some of these results are doubtful; see the notes after them."], "barrier_eV": {"r²SCAN": 0.21, "PBEsol": 0.22, "RPBE": 0.12}, "end_over_start_eV": {"r²SCAN": -0.51, "PBEsol": -0.65, "RPBE": -0.6}, "substitution_energy_eV": {"r²SCAN": 1.97, "PBEsol": 2.29, "RPBE": 1.92}, "barrier_of_the_host's_own_atom_eV": {"r²SCAN": 0.47, "PBEsol": 0.57, "RPBE": 0.51}, "vacancy's_formation_energy_with_no_guest_eV": {"r²SCAN": 1.53, "PBEsol": 1.88, "RPBE": 1.11}, "log10_of_the_hop's_rate_per_s": {"100 °C": {"r²SCAN": 10.1, "PBEsol": 9.9, "RPBE": 11.2, "spread": 1.3}, "400 °C": {"r²SCAN": 11.6, "PBEsol": 11.5, "RPBE": 12.2, "spread": 0.7}}, "in_r²SCAN": {"with_no_vacancy": {"distance_from_the_site_Å": 0.5, "neighbours": {"N": {"count": 2, "shortest_Å": 1.72, "mean_Å": 1.74}, "Nb": {"count": 6, "shortest_Å": 2.5, "mean_Å": 2.71}}, "charge_e": 0.68, "volume_Å³": 12.8, "moment_μB": 0.0}, "at_the_start": {"neighbours": {"N": {"count": 2, "shortest_Å": 1.69, "mean_Å": 1.73}, "Nb": {"count": 3, "shortest_Å": 2.42, "mean_Å": 2.78}}, "charge_e": 1.04, "volume_Å³": 14.4, "moment_μB": 0.0, "atoms_near": "N 1.00 0.01 -1.36; N 0.68 -0.71 1.46; Nb -0.98 -1.29 -1.80; Nb -1.70 1.66 -1.39; Nb 0.40 0.52 3.09; N -2.06 -1.36 2.01; N -2.70 1.63 0.41; N -0.97 1.82 2.45; Nb 2.21 -1.74 -1.55; Nb -0.31 -2.54 2.14; N 0.51 -2.98 -1.47; N 1.55 2.64 1.38; Nb 1.58 2.15 -2.30; N -2.36 0.08 -2.71"}, "at_the_top": {"neighbours": {"N": {"count": 2, "shortest_Å": 1.69, "mean_Å": 1.94}, "Nb": {"count": 2, "shortest_Å": 2.39, "mean_Å": 2.54}}, "charge_e": 0.52, "volume_Å³": 16.6, "moment_μB": 0.0, "atoms_near": "N 1.12 -0.09 -1.26; N 0.83 -0.98 1.77; Nb -0.92 -1.39 -1.71; Nb -1.65 1.58 -1.42; N -2.63 1.51 0.44; N -0.92 1.64 2.53; N -1.95 -1.50 2.11; Nb 0.48 0.35 3.20; Nb 2.26 -1.84 -1.46; N 1.63 2.54 1.47; Nb 1.64 2.02 -2.22; N 0.58 -3.09 -1.37; N -2.30 -0.03 -2.64; Nb -0.21 -2.70 2.27"}, "moving_most_across_the_top": "the guest", "at_the_end": {"neighbours": {"N": {"count": 2, "shortest_Å": 1.68, "mean_Å": 1.72}, "Nb": {"count": 4, "shortest_Å": 2.57, "mean_Å": 2.89}}, "charge_e": 1.1, "volume_Å³": 13.4, "moment_μB": 0.0}, "jump_Å": 1.35, "neighbours_left_behind": 2, "other_atoms_that_moved_over_1_Å": ["N 1.3"], "band": [[0.0, 0.0], [0.2, 0.2], [0.9, -0.06], [1.4, -0.18], [1.7, -0.64], [1.8, -0.93], [1.7, -1.04], [1.9, -0.68], [1.9, -0.6], [1.8, -0.45], [1.4, -0.61]], "band's_warnings": ["neb_end_point"], "other_bands'_tops_eV": ["0.20"], "moved_with_spin": false, "rise_in_the_cell's_pressure_from_start_to_top_GPa": 0.36, "estimated_change_at_a_relaxed_volume_eV": {"barrier": 0.0}}, "notes_on_the_results": {"doubts": ["Between its ends the band dips 0.4 eV below both, so the barrier isn't that of leaving the lowest state on the way."]}}], "run_times": ["r²SCAN relaxations and elastic bands in our DFT code, for a hop into a vacancy, 3 runs (111 atoms): 34 to 56 s each on one H200.", "searches for lower electronic states, and single points in r²SCAN, PBEsol and RPBE, in our DFT code, 7 runs (111 to 112 atoms): 28 to 86 s each on one H200.", "a search for paths on the learned potential PET-MAD-S 1.6, 4 runs (111 atoms): 374 to 510 s each on 4 vCPUs (Intel Xeon).", "r²SCAN relaxations and elastic bands in our DFT code, for a hop into a vacancy, 5 runs (111 atoms): 35 to 162 s each on one H100.", "searches for lower electronic states, and single points in r²SCAN, PBEsol and RPBE, in our DFT code, 8 runs (111 to 112 atoms): 26 to 77 s each on one H100.", "r²SCAN relaxations in our DFT code, of a guest on the host's site, 4 runs (112 atoms): 160 to 273 s each on 8 vCPUs (AMD EPYC 9755).", "r²SCAN relaxation of an element's crystal in our DFT code, 2 runs (1 to 4 atoms): 9 to 27 s each on 8 vCPUs (AMD EPYC).", "PBEsol relaxation of an element's crystal in our DFT code, 2 runs (1 to 4 atoms): 7 to 21 s each on 8 vCPUs (AMD EPYC).", "RPBE relaxation of an element's crystal in our DFT code, 2 runs (1 to 4 atoms): 6 to 36 s each on 8 vCPUs (AMD EPYC)."]}